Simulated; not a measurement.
{"formula": "ErNiNpO6", "space_group": "P-31c", "property": "refractive index and optical absorption", "method": {"name": "r²SCAN+U by independent particles, moved to HSE06's gap, without excitons, local fields, phonons or spin–orbit coupling", "program": "our DFT code", "known_error": "We have no test on magnets or with 4f electrons held in the core, and in our tests on 54 other crystals with direct gaps over 1.2 eV, it missed the refractive index measured below the gap by 3% on average."}, "notes": ["Spin–orbit coupling, which is left out, narrows the band gap by an estimated 0.23 eV, and may move the onsets by as much.", "The onsets share the error of HSE06's gap. In our tests on 44 magnetic insulators of 3d metals, HSE06 missed the measured gap, mostly an edge of absorption, by 0.7 eV on average, and was usually too wide.", "The remaining notes are on the crystal's structure and ground state.", "Er is calculated as trivalent, with its 4f electrons held in the core, so their moment and levels are left out. Its PAW file is pslibrary's, regenerated with an added f projector that was set by agreement with VASP.", "In our tests on oxides of divalent Mn or Ni, the gap in r²SCAN with a U was mostly too narrow, by up to 1.8 eV.", "With spin–orbit coupling a gap in r²SCAN+U is usually too narrow, so it needn't be nearer the real one than the gap without.", "The ground state's values with spin–orbit coupling are our DFT code's without it, plus the changes that VASP finds in r²SCAN+U, since our DFT code can't add it with our PAW files that hold 4f electrons in the core.", "r²SCAN+U can choose the wrong magnetic order, or give one to a crystal that really has none."], "caution": "The crystal's structure or ground state is in some doubt; see the notes after the results.", "values": {"refractive_index_at_long_wavelengths": 2.22, "electronic_permittivity": 4.93, "refractive_index_at_589_nm": 2.34, "refractive_index_at_589_nm_by_polarisation": {"across c": 2.39, "along c": 2.23}, "birefringence_at_long_wavelengths": 0.128, "birefringence_at_589_nm": 0.159, "abbe_number": null, "onset_of_direct_absorption_at_1_per_μm_eV": 2.55, "onset_above_band_gap_eV": 0.04, "onset_of_direct_absorption_at_10_per_μm_eV": 3.42, "direct_absorption_at_589_nm_per_μm": 0, "efficiency_of_an_ideal_solar_cell_0.5_μm_thick_by_direct_absorption_percent": 7.2}, "structure": {"cell": {"a": 5.228, "c": 9.783}, "sites": [["Er", "2b", 0, 0, 0], ["Ni", "2c", "1/3", "2/3", 0.25], ["Np", "2d", "2/3", "1/3", 0.25], ["O", "12i", 0.0071, 0.3509, 0.6361]], "relaxed_in": "r²SCAN+U (U = 2.4 eV on Ni)", "starting_structure": "a calculated one from the Alexandria database"}, "ground_state": {"method": "r²SCAN+U", "program": "our DFT code", "energy_above_hull_meV_per_atom": 40, "magnetic_order_without_4f_moments": "antiferromagnetic", "kind_of_order_is_decided_in_this_method": false}, "notes_on_the_results": {"notes": ["Every transition is moved up by 1.62 eV, which makes the least direct gap 2.54 eV, as in HSE06. The band gap in HSE06 is 2.52 eV, and without phonons nothing is absorbed between the two.", "The transition across r²SCAN+U's least direct gap, at M, is forbidden or nearly so: its Kane energy 2|p|²/m is under 0.01 eV. No transition at that point up to 3.0 eV higher has a mean Kane energy of 1 eV.", "The polarisations' onsets lie close together: their spread, from where one reaches 1 per μm to where all do, is 0.01 eV.", "Up to 10 eV, the mean ε₂, smoothed by 0.1 eV, has 5 peaks, of which the lowest in energy and the most prominent are 3.7 at 3.7 eV, 4.4 at 4.3 eV, 5.2 at 6.9 eV and 4.8 at 8.8 eV.", "The mean index rises by 0.1500 from 656 to 486 nm, for an Abbe number of 8.9, which doesn't count, since the crystal absorbs at or near those wavelengths.", "Sunlight (AM1.5G) offers 6.0 mA/cm² above the band gap of 2.52 eV, of which a film 500 nm thick on a mirror, with no reflection at its front, absorbs 3.5. With only the radiative loss of a perfect absorber with that gap, a film's efficiency would be 7.2%. That is as uncertain as the absorption near the edge.", "The shift exceeds the gap that it corrects, so the strength of the absorption near the edge is uncertain. Where that absorption is strong, the index is uncertain too, even at long wavelengths. In a magnet one shift for all transitions is crude, and those within an ion's own shell, which colour many such crystals, are missing. If p, d or f levels of Np form a band edge, spin–orbit coupling mixes them, which can brighten a weak or forbidden transition, though not one that parity forbids. The 4f electrons of Er are held in the core, so every transition from or to them is missing, and the real crystal can absorb light below these onsets. r²SCAN+U misplaces the f levels of Np, so the transitions from or to them are unreliable.", "The remaining notes are on the crystal's structure and ground state.", "The magnetic order is undecided, since the lowest states are too close to rank with confidence.", "The gap depends on the order: in r²SCAN+U and on the same k-points, another state, with a net moment of 2.0 μB per formula unit, has a gap that is 0.09 eV narrower.", "The ground state's band edges weren't searched for again with spin–orbit coupling, so its gap with that may be too wide."]}, "run_times": {"this_property": ["Our DFT code, HSE06 single point with band energies (18 atoms, 48 k-points, bands at 2 k-points, spin-polarised): 5.6 min on 16 vCPUs (Intel Xeon).", "Our DFT code, r²SCAN+U single point with independent-particle optics, 2 runs (18 atoms, 196 k-points, spin-polarised): 45 s (1 k-point for the optics, 68 empty bands) and 7.9 min (96 empty bands, k·p interpolation between the k-points) on 16 vCPUs.", "Together these used 3.8 vCPU-hours."]}}